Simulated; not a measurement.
{"formula": "Li2HPO3·H2O", "space_group": "P2_1/c", "property": "point defect", "of": {"defect": "F on O's site", "site": ["O", "4e", 0.2623, 0.1378, 0.2473]}, "method": {"name": "DD-RSH-CAM supercell at one k-point, with the atoms held where r²SCAN+rVV10 left them after a search in PBEsol, and corrected for its size", "program": "VASP 6.6.1, with our DFT code for the band gap and the permittivities, and pydefect 0.10.1 for the correction", "known_error": "Seventeen donors' levels were 0.19 eV from measured ones on average, but the six deeper than 0.1 eV were 0.4 off and the worst 1.7."}, "notes": ["VASP then ran DD-RSH-CAM on four of the defect's structures and on the perfect cell, with the atoms held. Those are the states that were stable in r²SCAN or might become so, and the hybrid hasn't tested any other charge. The valence-band top is the perfect cell's highest level, moved by r²SCAN's step from its k-point to the true top, and the gap of 10.9 eV is DD-RSH-CAM's by our DFT code. DD-RSH-CAM's share of exact exchange falls from 100% at short range to 43% at long range, which is the inverse of the crystal's electronic permittivity, and is half way between at 0.4 Å.", "Only the nearest neighbours are listed, so longer bonds may be left out.", "In our tests on nine oxides of Zn, Cd or main-group metals, DD-RSH-CAM's gap was always wider than the measured one, by 0.7 eV on average. So this gap may be too wide, and levels may lie nearer one edge or both than is given.", "The remaining notes are on the crystal's structure and ground state.", "The gap in r²SCAN+rVV10 is typically 20 to 30% too narrow, by our tests."], "caution": "Some of these results are doubtful; see the notes after them.", "values": {"host_band_gap_eV": 10.85, "stable_charges": [1, -1], "transition_levels": [{"charges": "+1/-1", "above_valence_band_eV": 5.95, "below_conduction_band_eV": 4.9}]}, "structure": {"cell": {"a": 4.985, "b": 8.975, "c": 16.646, "beta": 93.41}, "sites": [["Li", "4e", 0.1771, 0.1478, 0.0468], ["Li", "4e", 0.1887, 0.6796, 0.6114], ["Li", "4e", 0.3047, 0.6686, 0.9461], ["Li", "4e", 0.3069, 0.1569, 0.4399], ["H", "4e", 0.0755, 0.7358, 0.2511], ["H", "4e", 0.2271, 0.0111, 0.8078], ["H", "4e", 0.2271, 0.0632, 0.288], ["H", "4e", 0.3062, 0.0225, 0.6818], ["H", "4e", 0.2884, 0.0802, 0.1984], ["H", "4e", 0.3886, 0.7341, 0.2426], ["P", "4e", 0.2002, 0.0113, 0.602], ["P", "4e", 0.3023, 0.0019, 0.8905], ["O", "4e", 0.1054, 0.5066, 0.8952], ["O", "4e", 0.18, 0.6394, 0.4222], ["O", "4e", 0.185, 0.1425, 0.9276], ["O", "4e", 0.2238, 0.7112, 0.7281], ["O", "4e", 0.2623, 0.1378, 0.2473], ["O", "4e", 0.3021, 0.1481, 0.5581], ["O", "4e", 0.3106, 0.6331, 0.0671], ["O", "4e", 0.3907, 0.0002, 0.1028]], "relaxed_in": "r²SCAN+rVV10", "starting_structure": "a calculated one from the Materials Project"}, "ground_state": {"method": "r²SCAN+rVV10", "program": "our DFT code", "energy_above_hull_meV_per_atom": 18, "magnetic_order": "none"}, "notes_on_the_results": {"notes": ["Charges from +1 to −1 were calculated, in a supercell of 160 atoms whose images lie 10.0 Å apart. There, at one mean-value k-point, away from Γ, VASP relaxed 13 defect structures with PBEsol, and then, with r²SCAN+rVV10, the best at each charge that the defect held. A relaxation stops, often at its first step in the second functional, once it is predicted to gain under 4 meV more in the first or 8 meV in the second, and that gain is counted. One that runs out of steps may have up to 50 meV left. The size correction (after Kumagai and Oba) uses a static permittivity of 4.0 to 5.9 by axis. Of three sites it is on the one that is lowest at a charge of +1, by 0.49 and 0.54 eV in PBEsol. Its other charges were started only there, and on another site its levels may differ. Of the eight sites that O has, only three were calculated.", "As the Fermi level rises through the gap, the defect's charge goes from +1 to −1. (+1/−1) lies 5.95 eV above the valence-band top and 4.90 eV below the conduction-band bottom. It takes more than one electron at once (negative U), and there the charge 0 lies 2.16 eV higher.", "Counting from the valence-band top, the study from r²SCAN+rVV10's energies, in HSE06's gap of 7.9 eV, has (+1/−1) at 3.81 eV. That puts (+1/−1) 4.10 eV below HSE06's conduction-band bottom.", "At a charge of +1, it has 1 H at 1.06 Å, where O had 2 H at 0.98 Å (of which 1 H is now 1.53 Å away), and lies 0.9 Å off the site, and 2 H atoms have moved 1.9 to 2.2 Å off their sites. At a charge of −1, it has 2 H at 1.55 to 1.63 Å and 1 Li at 1.86 Å, where O had 2 H at 0.98 Å (of which 2 H are now 1.99 to 2.73 Å away), and lies 1.3 Å off the site, and one H atom has moved 1.1 Å off its site.", "At a charge of +1, DD-RSH-CAM leaves a force of 1.7 eV/Å, net of any in the perfect cell, on an atom, so that state might gain up to some tenths of an eV by relaxing."]}, "run_times": {"this_property": ["Our DFT code, r²SCAN DFPT permittivity and Born charges with their ground state (80 atoms, 16 k-points, further k-points of its own for the field's response): 35 s on 16 vCPUs (AMD EPYC).", "Our DFT code, RPA@r²SCAN dielectric matrix at one q-point with its ground state (80 atoms, 2 k-points, 3,101 empty bands, 100 eV screening cutoff): 5.7 min on 16 vCPUs (AMD EPYC).", "Our DFT code, DD-RSH-CAM single point (80 atoms, 8 k-points): 2.9 min on 32 vCPUs (AMD EPYC).", "Our DFT code, DD-RSH-CAM's screened stand-in single point with band energies (80 atoms, 8 k-points, bands at 2 k-points): 3.1 min on 32 vCPUs (AMD EPYC).", "Our DFT code, r²SCAN single point, 2 runs (80 atoms): 9 s (16 k-points) and 26 s (60 k-points) on 16 vCPUs (AMD EPYC).", "Our DFT code, r²SCAN single point with band energies, 3 runs (80 atoms): from 11 s (16 k-points, bands at 5 k-points) to 33 s (16 k-points, bands at 44 k-points) on 16 vCPUs (AMD EPYC), summing to 57 s.", "Our DFT code, HSE06 single point with band energies (80 atoms, 8 k-points, bands at 2 k-points): 3.5 min on 32 vCPUs (AMD EPYC).", "Our DFT code, r²SCAN DFPT Γ-point phonons, permittivity and Born charges with their ground state (80 atoms, 16 k-points, further k-points of its own for the field's response): 4.7 min on 16 vCPUs (AMD EPYC).", "pydefect, finite-size charge corrections, 23 runs: 2 to 11 s each on 4 vCPUs, summing to 94 s.", "Its runs, timed or not, include those on the perfect crystal, and the semilocal search for the defect's structures."]}}